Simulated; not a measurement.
{"formula": "Ba5Ag2", "space_group": "C2/c", "property": "orbital make-up of the electronic states", "method": {"name": "r²SCAN, with Löwdin's projections of the states", "program": "our DFT code", "known_error": "In our tests on 61 crystals, our DFT code and VASP agreed within 0.05 eV on a centre and 1 point on a share nine times in ten, but another choice of orbitals often changes a share by 10 to 60% of itself, and typically moves a centre by 0.1 eV, or by 0.3 for an early metal's d and 0.7 for a metal's p."}, "notes": ["Our DFT code projects the states on free atoms' orbitals, made orthogonal by Löwdin's method, and our own script averages over energy, so counts and shares are approximate.", "A shell's centre is the mean energy of the middle 80% of its filled states, over all its element's atoms, and its marks are the means around their 10% and 90% points. Its count includes its share of the bonds, so a formally empty shell has one too.", "Energies are from the Fermi level, and states are counted down to −12 eV, or −17 for Ba 5p. A shell may have gaps between its marks, so its centre is a mean and needn't be a level. Weight in a distant band can pull a mark far out, and the centre too.", "Densities of states are of both spins, and are converged to about 5%, except beside narrow peaks and in dips. Those at the Fermi level are averaged over about 0.1 eV, so beside a steep edge they take in its tail.", "The rest of the states lies in shells that aren't named, such as most elements' outer s, or in no orbital, as between the atoms. Most metals' empty p shells aren't projected on, so their neighbours' counts and shares take in part of that weight.", "The empty d shell of Ba is projected on for the shares, and not for the counts.", "The d shell of Ba is wide enough to take in part of the neighbours' states, so its weight at the Fermi level can be too high.", "These states are calculated without spin–orbit coupling, which would split Ba 5p.", "The remaining notes are on the crystal's structure and ground state.", "r²SCAN can give a metal moments that are too large, or that the real one lacks, and can choose the wrong order."], "caution": "The crystal's structure or ground state is in some doubt; see the notes after the results.", "values": {"filled_shells": {"Ba 5p": {"electrons_per_atom": 6.0, "centre_eV": -14.66, "lower_mark_eV": -14.9, "upper_mark_eV": -14.5}, "Ag 4d": {"electrons_per_atom": 9.9, "centre_eV": -4.93, "lower_mark_eV": -5.0, "upper_mark_eV": -4.9}}, "states_at_the_fermi_level_per_eV_per_atom": 1.01, "mean_states_per_eV_per_atom_in_ranges_from_the_fermi_level": {"−1.5 to 0 eV": 0.72, "−0.3 to 0 eV": 0.83, "0 to 0.3 eV": 1.26, "0 to 1.5 eV": 1.54}, "shares_at_the_fermi_level_percent": {"Ba 5d": 79, "Ag 4d": 1, "the rest": 21}, "states_at_the_fermi_level_per_eV_per_atom_of_its_element": {"Ba 5d": 1.11, "Ag 4d": 0.022}}, "structure": {"cell": {"a": 19.852, "b": 7.871, "c": 8.698, "beta": 97.5}, "sites": [["Ba", "4e", 0, 0.0736, 0.25], ["Ba", "8f", 0.0942, 0.3999, 0.9214], ["Ba", "8f", 0.2151, 0.075, 0.3171], ["Ag", "8f", 0.1094, 0.1981, 0.5802]], "relaxed_in": "r²SCAN", "starting_structure": "a calculated one from the Alexandria database"}, "ground_state": {"method": "r²SCAN", "program": "our DFT code", "energy_above_hull_meV_per_atom": 4, "magnetic_order": "ferromagnetic", "kind_of_order_is_decided_in_this_method": false}, "notes_on_the_results": {"notes": ["Within 1.5 eV of the Fermi level the density of states, per eV and atom and averaged over about 0.1 eV, is highest (1.97) at +1.00 eV. Within 1.5 eV of the Fermi level it is lowest (0.39) at the lower end of that range.", "The remaining notes are on the crystal's structure and ground state.", "The magnetic order is undecided, since the lowest states are too close to rank with confidence."]}, "run_times": {"this_property": ["Our DFT code, r²SCAN single point with density of states, 2 runs (14 atoms, 100 k-points, 648-point k-mesh for the density of states, spin-polarised): 18 min each on 16 vCPUs (AMD EPYC).", "Our DFT code, r²SCAN single point with density of states, 2 runs (14 atoms, 448 k-points, 648-point k-mesh for the density of states, spin-polarised): 20 to 23 min each on 32 vCPUs (Intel Xeon).", "Our DFT code, r²SCAN single point with density of states, with its SCF unconverged, 2 runs (14 atoms, 448 k-points, 648-point k-mesh for the density of states, spin-polarised): 15 to 19 min each on 16 vCPUs (AMD EPYC).", "Together these used 41 vCPU-hours.", "Of these, the runs added for the analysis of the shells (methods run: r²SCAN) used 21 vCPU-hours.", "Of these, the runs added for the analysis of the Fermi level (methods run: r²SCAN) used 20 vCPU-hours.", "A calculation may also rest on runs that weren't added for it."]}}